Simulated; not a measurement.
{"formula": "K2Pd3Te4", "space_group": "Fmmm", "property": "effective masses", "method": {"name": "r²SCAN+rVV10 without spin–orbit coupling or phonons, as the bare bands' conductivity masses, averaged over each edge's carriers at 300 K", "program": "The DFT code and BoltzTraP2 26.3.1"}, "notes": ["A carrier's mass is the harmonic mean over directions.", "The distance to the next band is the least at one k-point, among the states within 0.1 eV of the edge.", "Spin–orbit coupling on its heavy atoms can change the masses markedly.", "Coordinates of k are in the reciprocal axes of the conventional cell.", "The remaining notes are on the crystal's structure and ground state.", "Without spin–orbit coupling, a narrow gap in r²SCAN+rVV10 of a compound of Sb, Te, Hg or Tl can be too wide as well as too narrow."], "caution": "Some of these results are doubtful; see the notes after them.", "structure": {"cell": {"a": 6.457, "b": 12.017, "c": 13.525}, "sites": [["K", "8i", 0, 0, 0.3625], ["Pd", "4a", 0, 0, 0], ["Pd", "8e", 0.25, 0.25, 0], ["Te", "16m", 0, 0.161, 0.1314]], "relaxed_in": "r²SCAN+rVV10", "starting_structure": "a calculated one, made by putting other elements into a structure from the Materials Project or the Crystallography Open Database and relaxing it with the learned potential PET-OMat"}, "values": {"electron_mass_mₑ": 0.43, "electron_masses_by_direction_mₑ": {"along a": 0.31, "along c": 0.39, "along b": 0.8}, "electron_density_of_states_mass_mₑ": 0.7, "effective_density_of_conduction_states_at_300_K_per_cm3": 1.5e+19, "conduction_bottom_at": "near k = (0.45, 0, 1)", "distance_to_the_next_conduction_band_eV": 1.05, "hole_mass_mₑ": 0.63, "hole_masses_by_direction_mₑ": {"along b": 0.46, "along a": 0.69, "along c": 0.9}, "hole_density_of_states_mass_mₑ": 0.96, "effective_density_of_valence_states_at_300_K_per_cm3": 2.4e+19, "valence_top_at": "near k = (0.59, 0, 0)", "distance_to_the_next_valence_band_eV": 0.65}, "ground_state": {"method": "r²SCAN+rVV10", "program": "dft", "energy_above_hull_meV_per_atom": 7, "magnetic_order": "none"}, "notes_on_the_results": {"notes": ["The gap of these bands, 0.23 eV, is well under HSE06's with spin–orbit coupling, 0.58, so their edges may be other states than the real ones, or have other shapes."], "on_the_method": {"known_error": "These bands' gap is far from HSE06's, which our tests don't cover, and a light band's mass can then be off by a factor of two or more."}}, "run_times": {"this_property": ["r²SCAN+rVV10 single point with band energies, 6 runs (9 atoms, 96 k-points): from 8 s (bands at 51 k-points) to 22 s (bands at 320 k-points) on 16 vCPUs, summing to 73 s.", "r²SCAN+rVV10 single point with band energies (9 atoms, 96 k-points, bands at 1 k-point): 18 s on 4 vCPUs (Intel Xeon).", "BoltzTraP2, band interpolation and Boltzmann transport (9 atoms, 3 bands, 600 irreducible k-points): 26 s on 4 vCPUs (AMD EPYC).", "Together these used 22 vCPU-minutes."]}}